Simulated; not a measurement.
{"formula": "La2GaSe", "space_group": "Cmcm", "property": "optical response and colour of a metal", "method": {"name": "r²SCAN+rVV10", "program": "dft", "known_error": "In our tests on 21 metals, its reflectance near 633 nm missed the measured one by 4 percentage points in the median, but by 19 to 28 in copper, TiN and AuAl₂, and in an earlier test by 38 in VN."}, "notes": ["The spectrum is that of independent particles, without local fields or spin–orbit coupling. The free electrons' damping isn't calculated, but taken as 0.1 eV. The transitions between bands are smeared by 0.1 eV, and their lifetimes, which would smooth peaks and dips, are left out.", "A reflectance is a flat surface's at normal incidence, and the colour is that of its mirror reflection in daylight. They and ε are means over polarisations. The film is free-standing and has that mean ε, and the sunlight is AM1.5G. The sphere is far smaller than the wavelength, and a value for a range is a mean over photon energy.", "r²SCAN+rVV10 misplaces the f levels of La, so the transitions from or to them are unreliable.", "The lowest plasmon is taken as the first energy at which ε₁ rises through zero with an ε₂ under 2, or under 5 if that zero is sharp. The strongest peak of energy loss can lie far higher. Over 8 eV ε₁ often grazes zero, so the plasmon can be many eV wide, and another zero could have counted. Its energy hasn't been tested against measurement."], "structure": {"cell": {"a": 4.463, "b": 23.947, "c": 4.243}, "sites": [["La", "4c", 0, 0.0656, 0.25], ["La", "4c", 0, 0.3169, 0.25], ["Ga", "4c", 0, 0.4654, 0.25], ["Se", "4c", 0, 0.1912, 0.25]], "relaxed_in": "r²SCAN+rVV10", "starting_structure": "a calculated one from the Alexandria database"}, "values": {"unscreened_plasma_energy_of_free_electrons_eV": 2.59, "least_unscreened_plasma_energy_over_polarisations_eV": 1.79, "polarisation_of_plasmon_and_onset": "along c", "lowest_plasmon_eV": 11.76, "interband_onset_eV": null, "reflectance_percent": {"450 nm": 38, "550 nm": 42, "633 nm": 41, "650 nm": 41}, "permittivity_at_633_nm": {"ε1": 2.2, "ε2": 11}, "interband_ε2": {"0.5 eV": 44, "0.75 eV": 34, "1 eV": 24, "1.25 eV": 16, "1.5 eV": 11, "2 eV": 11, "3 eV": 6.7, "5 eV": 8.2}, "colour_CIELAB": {"L*": 70, "a*": -1, "b*": 5, "C*": 5}, "sunlight_absorbed_by_an_opaque_piece_percent": 53, "daylight_through_a_10_nm_film_percent": 40, "width_of_hyperbolic_range_eV": 0.0, "absorption_of_a_small_sphere_in_water_um2_per_um3": {"400 to 700 nm": 24, "700 to 1350 nm": 9.7}, "mean_interband_ε2_from_800_to_2500_nm": 25}, "ground_state": {"method": "r²SCAN+rVV10", "program": "dft", "energy_above_hull_meV_per_atom": 32, "magnetic_order": "none"}, "notes_on_the_results": {"notes": ["The free electrons' plasma energy is 2.59 eV (2.4 along a, 1.8 along b and 3.4 along c). The plasmon is given for light polarised along c, where the crystal conducts best. That polarisation's ε₁ first rises through zero at 1.56 eV, but with an ε₂ of 11 that is too damped to count as a plasmon. The lowest zero that is sharp, or has little loss, is the plasmon at 11.76 eV. By axis, the lowest plasmons are: none under 8 eV (a zero at 0.38 eV is too damped) along a, 7.00 eV (a zero at 0.26 eV is too damped) along b and none under 8 eV (a zero at 1.56 eV is too damped) along c.", "Up to 8 eV, the mean ε₂ of the transitions between bands has a local peak of 9.0 at 5.6 eV. For light polarised along c, the ε₂ of the transitions between bands is already over 1 at 0.3 eV, the lowest energy that is looked at, so no onset is given. A clear window, in which it stays under 1 just above the plasmon, is looked for only where the plasmon lies under 5 eV.", "At 633 nm, by axis, ε is 1.3 + 12i along a, 5.7 + 11i along b and −0.54 + 10i along c. Depending on the polarisation, it reflects 43% along a, 37% along b and 44% along c, a contrast of 6 points by the unrounded values.", "Between 0.5 and 5 eV, a small sphere of it in water absorbs with its most prominent peak at 3.04 eV, where its cross-section for each volume is 35 μm² per μm³ and ε is 0.58 + 5.8i for the polarisation that absorbs most. By 5 eV that cross-section has risen further, to 42. The sphere's plasmon needs ε₁ near −3.5 and a small ε₂.", "From 1.70 eV to 2.52 eV, ε₁ is negative for one polarisation and positive for another, and that is the widest of several such stretches. But to count as hyperbolic it has to be larger in size than ε₂ in both, and no such range is 0.05 eV wide. Within that stretch it comes nearest at 2.24 eV, where ε is −1.3 + 9.6i along a, 3.9 + 13i along b and −0.08 + 9.2i along c."]}, "run_times": {"this_property": ["r²SCAN+rVV10 single point with independent-particle optics (8 atoms, 288 k-points, 110 empty bands): 48 min on 4 vCPUs (AMD EPYC)."]}}